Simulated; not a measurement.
{"formula": "Sr3Cu2Sn4", "space_group": "C2/m", "property": "Bader charges", "method": {"name": "r²SCAN, with Bader's analysis of the density", "program": "our DFT code", "known_error": "In our tests on over 100 crystals, our DFT code's and VASP's mean charges of an element differed by 0.01 e in the median, and by about 0.3 e at most, in perchlorates, where our DFT code's match a calculation with all the electrons."}, "notes": ["Sites are numbered by element in the order of the structure's list, and are given only where an element's atoms differ by 0.05 e or more.", "A Bader charge is not an oxidation state: in a salt it's usually smaller, and in an alloy it also counts how the atoms share the space.", "Our own script averages the atoms' charges, and gives any maximum of the density on a bond between two like atoms of a non-metal or metalloid to those atoms.", "Electrons between the atoms, as in an electride, count as an atom's unless the density has a maximum there.", "The values leave out spin–orbit coupling."], "values": {"mean_charges_e": {"Sr": 1.41, "Cu": -0.51, "Sn": -0.8}, "charges_of_unlike_sites_e": {"Sn1": -0.83, "Sn2": -0.77}, "mean_basin_volumes_Å3": {"Sr": 21.3, "Cu": 23.3, "Sn": 37.2}}, "structure": {"cell": {"a": 12.432, "b": 4.548, "c": 9.276, "beta": 98.25}, "sites": [["Sr", "2a", 0, 0, 0], ["Sr", "4i", 0.3387, 0, 0.3409], ["Cu", "4i", 0.3936, 0, 0.7162], ["Sn", "4i", 0.0601, 0, 0.3792], ["Sn", "4i", 0.2823, 0, 0.9243]], "relaxed_in": "r²SCAN", "starting_structure": "a calculated one from the Alexandria database"}, "ground_state": {"method": "r²SCAN", "program": "our DFT code", "energy_above_hull_meV_per_atom": 21, "magnetic_order": "none"}, "run_times": {"this_property": ["Our DFT code, r²SCAN single point with Bader charges (9 atoms, 384 k-points): 17 s on 16 vCPUs (AMD EPYC)."]}}